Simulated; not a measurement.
{"formula": "C22H28CoN2O10", "space_group": "P-1", "property": "electric field gradients and quadrupole couplings", "method": {"name": "r²SCAN+rVV10", "program": "dft", "known_error": "In our tests on 74 crystals, none a known magnet or with a U, 83 quadrupole couplings lay typically 10% from the measured ones, but small ones can be far off, and in four salts with nearly degenerate d orbitals Fe's Mössbauer splittings were mostly 1.6 to 3 times too large."}, "notes": ["The gradients are for atoms at rest. Vzz is the tensor's principal value of largest size. A coupling is the size of eQVzz/h, for the isotope's tabulated quadrupole moment Q (Stone, IAEA, INDC(NDS)-0833, 2021). A site's number counts its element's sites in the structure's order.", "The gradients are those of the magnetic state, whose order, uneven filling of the orbitals or slight distortion can give a site a gradient or an asymmetry that the structure's symmetry forbids. Where it makes a site's atoms differ, the largest is given. An NQR line leaves out the hyperfine field of that order, which would split it.", "Our tests had no ²H, and no ¹⁴N in a molecule. Where water or a CH₃, NH₃ or NH₄ group turns, a measured coupling is an average, and can be far smaller.", "The remaining notes are on the crystal's structure and ground state.", "Without a U, the gap in r²SCAN+rVV10 of a compound with moments on an open d shell can be several times too narrow.", "r²SCAN+rVV10 can choose the wrong magnetic order, or give one to a crystal that really has none."], "caution": "Some of these results are doubtful; see the notes after them.", "structure": {"cell": {"a": 6.943, "b": 8.822, "c": 10.619, "alpha": 75.82, "beta": 73.65, "gamma": 68.79}, "sites": [["N", "2i", 0.1025, 0.2202, 0.9336], ["H", "2i", 0.022, 0.9173, 0.3833], ["H", "2i", 0.1295, 0.2622, 0.4268], ["H", "2i", 0.1253, 0.7272, 0.7013], ["H", "2i", 0.1714, 0.7335, 0.2104], ["H", "2i", 0.196, -0.0178, 0.54], ["H", "2i", 0.1892, 0.9422, 0.7608], ["H", "2i", 0.2771, 0.4914, 0.3809], ["H", "2i", 0.3376, 0.5785, 0.8697], ["H", "2i", 0.3443, 0.9464, 0.3196], ["H", "2i", 0.3664, 0.9013, 0.8401], ["H", "2i", 0.3896, 0.2532, 0.5836], ["H", "2i", 0.4447, 0.3248, 0.0386], ["H", "2i", 0.4146, 0.6531, 0.5121], ["H", "2i", 0.5101, 0.3393, 0.6633], ["Co", "1a", 0, 0, 0], ["C", "2i", 0.0431, 0.3555, 0.8407], ["C", "2i", 0.0623, 0.6262, 0.718], ["C", "2i", 0.0805, 0.3673, 0.3515], ["C", "2i", 0.1061, 0.6336, 0.2309], ["C", "2i", 0.1279, 0.4883, 0.8149], ["C", "2i", 0.1646, 0.498, 0.3251], ["C", "2i", 0.2415, 0.2149, 0.9998], ["C", "2i", 0.2755, 0.4768, 0.8875], ["C", "2i", 0.293, 0.066, 0.1038], ["C", "2i", 0.3332, 0.3395, 0.9796], ["C", "2i", 0.4628, 0.727, 0.4178], ["O", "2i", 0.1287, 0.0413, 0.6164], ["O", "2i", 0.2139, 0.955, 0.1118], ["O", "2i", 0.2304, 0.8856, 0.8471], ["O", "2i", 0.2969, 0.8794, 0.4054], ["O", "2i", 0.4076, 0.059, 0.1793]], "relaxed_in": "r²SCAN+rVV10", "starting_structure": "a measured one from the Crystallography Open Database"}, "values": {"sites": {"N": {"Vzz_1e21_V_per_m2": -7.16, "asymmetry": 0.16, "isotope": "14N", "quadrupole_coupling_size_MHz": 3.54, "highest_NQR_line_MHz": 2.79}, "H1": {"Vzz_1e21_V_per_m2": 3.68, "asymmetry": 0.11, "isotope": "2H", "quadrupole_coupling_size_MHz": 0.254, "highest_NQR_line_MHz": 0.197}, "H2": {"Vzz_1e21_V_per_m2": 2.79, "asymmetry": 0.06, "isotope": "2H", "quadrupole_coupling_size_MHz": 0.193, "highest_NQR_line_MHz": 0.148}, "H3": {"Vzz_1e21_V_per_m2": 2.83, "asymmetry": 0.06, "isotope": "2H", "quadrupole_coupling_size_MHz": 0.196, "highest_NQR_line_MHz": 0.149}, "H4": {"Vzz_1e21_V_per_m2": 2.71, "asymmetry": 0.07, "isotope": "2H", "quadrupole_coupling_size_MHz": 0.187, "highest_NQR_line_MHz": 0.144}, "H5": {"Vzz_1e21_V_per_m2": 3.26, "asymmetry": 0.13, "isotope": "2H", "quadrupole_coupling_size_MHz": 0.225, "highest_NQR_line_MHz": 0.176}, "H6": {"Vzz_1e21_V_per_m2": 2.81, "asymmetry": 0.12, "isotope": "2H", "quadrupole_coupling_size_MHz": 0.194, "highest_NQR_line_MHz": 0.151}, "H7": {"Vzz_1e21_V_per_m2": 2.9, "asymmetry": 0.06, "isotope": "2H", "quadrupole_coupling_size_MHz": 0.201, "highest_NQR_line_MHz": 0.154}, "H8": {"Vzz_1e21_V_per_m2": 2.77, "asymmetry": 0.06, "isotope": "2H", "quadrupole_coupling_size_MHz": 0.192, "highest_NQR_line_MHz": 0.147}, "H9": {"Vzz_1e21_V_per_m2": 2.7, "asymmetry": 0.18, "isotope": "2H", "quadrupole_coupling_size_MHz": 0.186, "highest_NQR_line_MHz": 0.148}, "H10": {"Vzz_1e21_V_per_m2": 3.26, "asymmetry": 0.11, "isotope": "2H", "quadrupole_coupling_size_MHz": 0.225, "highest_NQR_line_MHz": 0.175}, "H11": {"Vzz_1e21_V_per_m2": 2.64, "asymmetry": 0.08, "isotope": "2H", "quadrupole_coupling_size_MHz": 0.182, "highest_NQR_line_MHz": 0.14}, "H12": {"Vzz_1e21_V_per_m2": 2.91, "asymmetry": 0.06, "isotope": "2H", "quadrupole_coupling_size_MHz": 0.201, "highest_NQR_line_MHz": 0.154}, "H13": {"Vzz_1e21_V_per_m2": 2.76, "asymmetry": 0.09, "isotope": "2H", "quadrupole_coupling_size_MHz": 0.191, "highest_NQR_line_MHz": 0.147}, "H14": {"Vzz_1e21_V_per_m2": 2.72, "asymmetry": 0.07, "isotope": "2H", "quadrupole_coupling_size_MHz": 0.188, "highest_NQR_line_MHz": 0.144}, "Co": {"Vzz_1e21_V_per_m2": -12.1, "asymmetry": 0.42, "Vzz_axis": "at 42° to its shortest bond (to O)", "isotope": "59Co", "quadrupole_coupling_size_MHz": 123, "highest_NQR_line_MHz": 25.9}, "C1": {"Vzz_1e21_V_per_m2": -2.48, "asymmetry": 0.86}, "C2": {"Vzz_1e21_V_per_m2": 2.79, "asymmetry": 0.33}, "C3": {"Vzz_1e21_V_per_m2": 3.44, "asymmetry": 0.11}, "C4": {"Vzz_1e21_V_per_m2": 3.25, "asymmetry": 0.32}, "C5": {"Vzz_1e21_V_per_m2": 2.93, "asymmetry": 0.15}, "C6": {"Vzz_1e21_V_per_m2": 3.19, "asymmetry": 0.17}, "C7": {"Vzz_1e21_V_per_m2": 2.54, "asymmetry": 0.58}, "C8": {"Vzz_1e21_V_per_m2": 3.79, "asymmetry": 0.16}, "C9": {"Vzz_1e21_V_per_m2": 3.59, "asymmetry": 0.3}, "C10": {"Vzz_1e21_V_per_m2": 2.98, "asymmetry": 0.23}, "C11": {"Vzz_1e21_V_per_m2": 4.02, "asymmetry": 0.02}, "O1": {"Vzz_1e21_V_per_m2": -13.1, "asymmetry": 0.84, "isotope": "17O", "quadrupole_coupling_size_MHz": 8.09, "highest_NQR_line_MHz": 2.2}, "O2": {"Vzz_1e21_V_per_m2": -11.4, "asymmetry": 0.69, "isotope": "17O", "quadrupole_coupling_size_MHz": 7.04, "highest_NQR_line_MHz": 1.96}, "O3": {"Vzz_1e21_V_per_m2": -11.0, "asymmetry": 0.83, "isotope": "17O", "quadrupole_coupling_size_MHz": 6.84, "highest_NQR_line_MHz": 1.86}, "O4": {"Vzz_1e21_V_per_m2": 15.2, "asymmetry": 0.99, "isotope": "17O", "quadrupole_coupling_size_MHz": 9.41, "highest_NQR_line_MHz": 2.49}, "O5": {"Vzz_1e21_V_per_m2": -12.4, "asymmetry": 0.61, "isotope": "17O", "quadrupole_coupling_size_MHz": 7.68, "highest_NQR_line_MHz": 2.17}}}, "ground_state": {"method": "r²SCAN+rVV10", "program": "dft", "energy_above_hull_meV_per_atom": 142, "magnetic_order": "ferromagnetic", "kind_of_order_is_decided_in_this_method": false}, "notes_on_the_results": {"notes": ["By Löwdin's projections, Co's d orbitals hold 7.25 electrons, and dxy + dx²−y² − (dxz + dyz)/2 − dz² is −0.37, with z along the axis of Vzz. These counts move charge from anions to cations, so they compare only between sites with like neighbours, and to about 0.03 electron. A positive imbalance makes Vzz more positive, but uneven p orbitals, which aren't counted, often outweigh it.", "Where the asymmetry is near 1, Vzz's sign and axis say little.", "The remaining notes are on the crystal's structure and ground state.", "Its volume ends 8% smaller than in the measured structure from which it began. The calculation leaves out thermal and zero-point expansion.", "The magnetic order is undecided, since the lowest states are too close to rank with confidence."]}, "run_times": {"this_property": ["r²SCAN+rVV10 single point with electric field gradients (63 atoms, 72 k-points, spin-polarised): 2.2 min on 16 vCPUs (AMD EPYC).", "r²SCAN+rVV10 single point (63 atoms, 72 k-points, spin-polarised): 2.5 min on 16 vCPUs (AMD EPYC).", "Together these used 76 vCPU-minutes."]}}